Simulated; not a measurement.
{"formula": "Ta4V2Ge3C3", "space_group": "C2/c", "property": "orbital make-up of the electronic states", "method": {"name": "r²SCAN, with Löwdin's projections of the states", "program": "our DFT code", "known_error": "In our tests on 61 crystals, our DFT code and VASP agreed within 0.05 eV on a centre and 1 point on a share nine times in ten, but another choice of orbitals often changes a share by 10 to 60% of itself, and typically moves a centre by 0.1 eV, or by 0.3 for an early metal's d and 0.7 for a metal's p."}, "notes": ["Our DFT code projects the states on free atoms' orbitals, made orthogonal by Löwdin's method, and our own script averages over energy, so counts and shares are approximate.", "A shell's centre is the mean energy of the middle 80% of its filled states, over all its element's atoms, and its marks are the means around their 10% and 90% points. Its count includes its share of the bonds, so a formally empty shell has one too.", "Energies are from the Fermi level, and states are counted down to −17 eV. A shell may have gaps between its marks, so its centre is a mean and needn't be a level. Weight in a distant band can pull a mark far out, and the centre too.", "Densities of states are of both spins, and are converged to about 5%, except beside narrow peaks and in dips. Those at the Fermi level are averaged over about 0.1 eV, so beside a steep edge they take in its tail.", "The rest of the states lies in shells that aren't named, such as most elements' outer s, or in no orbital, as between the atoms. Most metals' empty p shells aren't projected on, so their neighbours' counts and shares take in part of that weight.", "These states are calculated without spin–orbit coupling, which would split Ta 5d."], "values": {"filled_shells": {"Ta 5d": {"electrons_per_atom": 4.0, "centre_eV": -3.82, "lower_mark_eV": null, "upper_mark_eV": -0.8}, "V 3d": {"electrons_per_atom": 3.9, "centre_eV": -2.62, "lower_mark_eV": -6.5, "upper_mark_eV": -0.4}, "Ge 4s": {"electrons_per_atom": 1.4, "centre_eV": -9.29, "lower_mark_eV": -11.4, "upper_mark_eV": -5.0}, "Ge 4p": {"electrons_per_atom": 2.9, "centre_eV": -3.72, "lower_mark_eV": -7.9, "upper_mark_eV": -1.3}, "C 2p": {"electrons_per_atom": 3.3, "centre_eV": -5.03, "lower_mark_eV": -6.7, "upper_mark_eV": -3.3}}, "states_at_the_fermi_level_per_eV_per_atom": 0.37, "mean_states_per_eV_per_atom_in_ranges_from_the_fermi_level": {"−1.5 to 0 eV": 0.41, "−0.3 to 0 eV": 0.36, "0 to 0.3 eV": 0.46, "0 to 1.5 eV": 0.52}, "shares_at_the_fermi_level_percent": {"V 3d": 42, "Ta 5d": 34, "Ge 4p": 14, "C 2p": 5, "Ge 4s": 2, "the rest": 3}, "states_at_the_fermi_level_per_eV_per_atom_of_its_element": {"Ta 5d": 0.38, "V 3d": 0.93, "Ge 4s": 0.027, "Ge 4p": 0.21, "C 2p": 0.074}}, "structure": {"cell": {"a": 9.512, "b": 5.493, "c": 12.68, "beta": 104.45}, "sites": [["Ta", "8f", 0.115, 0.0851, 0.0953], ["Ta", "8f", 0.2191, 0.0826, 0.4047], ["V", "8f", 0.0546, 0.4176, 0.9168], ["Ge", "4e", 0, 0.8859, 0.25], ["Ge", "8f", 0.1515, 0.4318, 0.2504], ["C", "4c", 0.25, 0.25, 0], ["C", "8f", 0.0827, 0.2517, 0.5]], "relaxed_in": "r²SCAN", "starting_structure": "a calculated one from the Open Quantum Materials Database"}, "ground_state": {"method": "r²SCAN", "program": "our DFT code", "energy_above_hull_meV_per_atom": 14, "magnetic_order": "none"}, "notes_on_the_results": {"notes": ["Part of Ta 5d lies far down, among the s bands, which pull its lower mark down to −9.2 eV, so that isn't given as a value.", "Within 1.5 eV of the Fermi level the density of states, per eV and atom and averaged over about 0.1 eV, is highest (0.66) at the upper end of that range. Within 1.5 eV of the Fermi level it is lowest (0.25) at −1.35 eV."]}, "run_times": {"this_property": ["Our DFT code, r²SCAN single point with density of states (24 atoms, 192 k-points, 1,176-point k-mesh for the density of states): 1.9 min on 16 vCPUs (AMD EPYC)."]}}